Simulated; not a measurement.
{"formula": "CaLuCuSe2S", "space_group": "Cmcm", "property": "refractive index and optical absorption", "method": {"name": "r²SCAN by independent particles, moved to HSE06's gap, without excitons, local fields, phonons or spin–orbit coupling", "program": "dft", "known_error": "In our tests on 54 crystals with direct gaps over 1.2 eV, it missed the refractive index measured below the gap by 3% on average, while Abbe numbers were about a quarter too high, and absorption near the edge was often only half the measured."}, "notes": ["The onsets share the error of HSE06's gap. In our tests on 80 compounds of Cu or Ag, HSE06 missed the measured gap by 0.35 eV on average, and was usually too narrow.", "Coordinates of k are in the reciprocal axes of the conventional cell.", "The remaining notes are on the crystal's structure and ground state.", "r²SCAN puts Cu's and Ag's filled d levels too high, so such a compound's gap is typically 0.6 to 1.1 eV too narrow, and can close."], "values": {"refractive_index_at_long_wavelengths": 2.61, "electronic_permittivity": 6.8, "refractive_index_at_589_nm": 2.8, "refractive_index_at_589_nm_by_polarisation": {"along a": 2.83, "along b": 2.79, "along c": 2.78}, "birefringence_at_long_wavelengths": 0.041, "birefringence_at_589_nm": 0.048, "abbe_number": null, "onset_of_direct_absorption_at_1_per_μm_eV": 2.75, "onset_above_band_gap_eV": 0.82, "onset_of_direct_absorption_at_10_per_μm_eV": 3.63, "direct_absorption_at_589_nm_per_μm": 0, "efficiency_of_an_ideal_solar_cell_0.5_μm_thick_by_direct_absorption_percent": 7.6}, "structure": {"cell": {"a": 3.917, "b": 12.984, "c": 10.095}, "sites": [["Ca", "4c", 0, 0.2581, 0.25], ["Lu", "4a", 0, 0, 0], ["Cu", "4c", 0, 0.5212, 0.25], ["Se", "8f", 0, 0.3564, 0.567], ["S", "4c", 0, 0.9208, 0.25]], "relaxed_in": "r²SCAN", "starting_structure": "a calculated one from the Open Quantum Materials Database"}, "ground_state": {"method": "r²SCAN", "program": "dft", "energy_above_hull_meV_per_atom": 1, "magnetic_order": "none"}, "notes_on_the_results": {"notes": ["Every transition is moved up by 0.63 eV, which makes the least direct gap 2.32 eV, as in HSE06. The band gap in HSE06 is 1.93 eV, and without phonons nothing is absorbed between the two.", "The transition across r²SCAN's least direct gap, at the zone-boundary point k = (0, 1, 0), is weak: its Kane energy 2|p|²/m is 0.09 eV, as a mean over polarisations (0.01 along a, 0.00 along b and 0.25 along c). That is summed over the 2 transitions within about 0.03 eV of the lowest. The first transition at that point whose mean Kane energy is 1 eV or more lies 1.55 eV higher.", "Direct absorption that is under 1 per μm, but can still matter in a thick piece, begins at the least direct gap of 2.32 eV.", "Some polarisation reaches 1 per μm at 2.57 eV, and at 2.95 eV all of them do, a spread of 0.38 eV. By axis, it is first reached at 2.57 eV along a, 2.75 eV along b and 2.95 eV along c.", "Up to 9 eV, the mean ε₂, smoothed by 0.1 eV, has peaks of 11 at 4.5 eV and 8.0 at 6.3 eV.", "The mean index rises by 0.1871 from 656 to 486 nm, for an Abbe number of 9.6, which doesn't count, since the crystal absorbs at or near those wavelengths.", "Sunlight (AM1.5G) offers 16.2 mA/cm² above the band gap of 1.93 eV, of which a film 500 nm thick on a mirror, with no reflection at its front, absorbs 5.2 by direct transitions. With only the radiative loss of a perfect absorber with that gap, a film's efficiency would be 7.6%. With so indirect a gap a real film also absorbs with a phonon's help, as silicon does, and could be far more efficient."]}, "run_times": {"this_property": ["HSE06 single point with band energies (12 atoms, 81 k-points, bands at 4 k-points): 30 s on 16 vCPUs (AMD EPYC).", "r²SCAN single point with independent-particle optics (12 atoms, 80 k-points, 40-point k-mesh for the optics, 161 bands, k·p interpolation between the k-points): 71 s on 4 vCPUs (AMD EPYC).", "r²SCAN single point with independent-particle optics (12 atoms, 80 k-points, 1 k-point for the optics, 41 empty bands): 23 s on 4 vCPUs (AMD EPYC).", "Together these used 14 vCPU-minutes."]}}